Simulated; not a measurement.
{"formula": "RbBC4N4", "space_group": "I4_1/a", "property": "electric field gradients and quadrupole couplings", "method": {"name": "r²SCAN", "program": "dft", "known_error": "In our tests on 74 crystals, 83 quadrupole couplings of various elements lay typically 10% from the measured ones, and within 25% four times in five, though small ones can be far off."}, "notes": ["The gradients are for atoms at rest. Vzz is the tensor's principal value of largest size. A coupling is the size of eQVzz/h, for the isotope's tabulated quadrupole moment Q (Stone, IAEA, INDC(NDS)-0833, 2021).", "The remaining notes are on the crystal's structure and ground state.", "The gap in r²SCAN is typically 20 to 30% too narrow, by our tests."], "values": {"sites": {"Rb": {"Vzz_1e21_V_per_m2": -1.5, "asymmetry": 0.0, "isotope": "87Rb", "quadrupole_coupling_size_MHz": 4.85, "highest_NQR_line_MHz": 2.43}, "B": {"Vzz_1e21_V_per_m2": 0.02, "asymmetry": 0.0, "Vzz_axis": "along c", "isotope": "11B", "quadrupole_coupling_size_MHz": 0.019, "highest_NQR_line_MHz": 0.01}, "C": {"Vzz_1e21_V_per_m2": -4.88, "asymmetry": 0.04}, "N": {"Vzz_1e21_V_per_m2": -8.76, "asymmetry": 0.02, "isotope": "14N", "quadrupole_coupling_size_MHz": 4.33, "highest_NQR_line_MHz": 3.27}}}, "structure": {"origin_choice": 2, "cell": {"a": 7.118, "c": 14.642}, "sites": [["Rb", "4a", 0, 0.25, 0.125], ["B", "4b", 0, 0.25, 0.625], ["C", "16f", 0.109, 0.1023, 0.6863], ["N", "16f", 0.1902, 0.493, 0.2709]], "relaxed_in": "r²SCAN", "starting_structure": "a measured one from the Crystallography Open Database"}, "ground_state": {"method": "r²SCAN", "program": "dft", "energy_above_hull_meV_per_atom": 393, "magnetic_order": "none"}, "notes_on_the_results": {"notes": ["By Löwdin's projections, B's p orbital along the axis of Vzz holds 0.80 electrons, and the two across it 0.81 each on average. These counts move charge from anions to cations, so they compare only between sites with like neighbours, and to about 0.03 electron. In our tests an imbalance of under 0.2 electron followed the gradient poorly."]}, "run_times": {"this_property": ["r²SCAN single point with electric field gradients (20 atoms, 128 k-points): 14 s on 4 vCPUs (AMD EPYC).", "r²SCAN single point (20 atoms, 128 k-points): 20 s on 4 vCPUs (AMD EPYC).", "Together these used 2.3 vCPU-minutes."]}}